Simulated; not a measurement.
{"formula": "Ta4Rh5As5", "space_group": "I-4", "property": "orbital make-up of the electronic states", "method": {"name": "r²SCAN, with Löwdin's projections of the states", "program": "our DFT code", "known_error": "In our tests on 61 crystals, our DFT code and VASP agreed within 0.05 eV on a centre and 1 point on a share nine times in ten, but another choice of orbitals often changes a share by 10 to 60% of itself, and typically moves a centre by 0.1 eV, or by 0.3 for an early metal's d and 0.7 for a metal's p."}, "notes": ["Our DFT code projects the states on free atoms' orbitals, made orthogonal by Löwdin's method, and our own script averages over energy, so counts and shares are approximate.", "A shell's centre is the mean energy of the middle 80% of its filled states, over all its element's atoms, and its marks are the means around their 10% and 90% points. Its count includes its share of the bonds, so a formally empty shell has one too.", "Energies are from the valence-band top, and states are counted down to −12 eV, or −17 for Ta 5d, As 4s and As 4p. A shell may have gaps between its marks, so its centre is a mean and needn't be a level. Weight in a distant band can pull a mark far out, and the centre too.", "The shares of the highest filled and the lowest empty state are means over any states that are degenerate with them. Those within 0.3 eV can differ, since a flatter band nearby can outweigh that state.", "The rest of the states lies in shells that aren't named, such as most elements' outer s, or in no orbital, as between the atoms. Most metals' empty p shells aren't projected on, so their neighbours' counts and shares take in part of that weight.", "These states are calculated without spin–orbit coupling, which would split Ta 5d.", "The remaining notes are on the crystal's structure and ground state.", "The gap in r²SCAN is typically 20 to 30% too narrow, by our tests."], "values": {"filled_shells": {"Ta 5d": {"electrons_per_atom": 3.8, "centre_eV": -2.54, "lower_mark_eV": -6.0, "upper_mark_eV": -0.4}, "Rh 4d": {"electrons_per_atom": 8.3, "centre_eV": -3.1, "lower_mark_eV": -5.1, "upper_mark_eV": -1.1}, "As 4s": {"electrons_per_atom": 1.6, "centre_eV": -11.34, "lower_mark_eV": -11.9, "upper_mark_eV": -6.6}, "As 4p": {"electrons_per_atom": 3.7, "centre_eV": -3.44, "lower_mark_eV": -5.7, "upper_mark_eV": -0.5}}, "shares_within_0.3_eV_of_the_valence_band_top_percent": {"Rh 4d": 35, "Ta 5d": 33, "As 4p": 26, "As 4s": 1, "the rest": 5}, "shares_within_0.3_eV_of_the_conduction_band_bottom_percent": {"Ta 5d": 69, "Rh 4d": 10, "As 4p": 8, "As 4s": 7, "the rest": 7}, "shares_of_the_highest_filled_state_percent": {"Rh 4d": 35, "Ta 5d": 30, "As 4p": 29, "the rest": 6}, "shares_of_the_lowest_empty_state_percent": {"Ta 5d": 86, "Rh 4d": 4, "As 4s": 4, "As 4p": 3, "the rest": 3}}, "structure": {"cell": {"a": 9.305, "c": 5.973}, "sites": [["Ta", "8g", 0.0989, 0.2005, 0.2516], ["Rh", "2a", 0, 0, 0], ["Rh", "8g", 0.1066, 0.7114, 0.4859], ["As", "2c", 0, 0.5, 0.25], ["As", "8g", 0.0935, 0.2103, 0.7533]], "relaxed_in": "r²SCAN", "starting_structure": "a calculated one from the Open Quantum Materials Database"}, "ground_state": {"method": "r²SCAN", "program": "our DFT code", "energy_above_hull_meV_per_atom": 38, "magnetic_order": "none"}, "run_times": {"this_property": ["Our DFT code, r²SCAN single point with density of states (14 atoms, 5×5×5 k-mesh, 11×11×11 k-mesh for the density of states): 69 s on 16 vCPUs (Intel Xeon)."]}}